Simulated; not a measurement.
{"property": "migration barrier of a dopant or an impurity", "host": "CaF2", "host_structure": "fluorite-type", "guest": "S", "defect": "interstitial S", "charge": -2, "unpaired_electrons": 0, "choice_of_charge": "A rough first look in r²SCAN tried the charges +2, 0 and −2. This one was taken as the lowest of those over part of the gap. It needn't be the stable one at a given Fermi level.", "definition": "The highest point of the lowest path that was found on which the guest can travel without end in at least one direction, counted from the defect's lowest form (a form is a relaxed local minimum), at a fixed charge and spin. As for diffusion in equilibrium, the path needn't pass through that form, though a guest that starts there has to get out of it first. The guest may take a host atom's site while that atom stays beside it (within 3.3 Å for the lowest form, unless the path has a lower one, and about 4.7 Å on the way, or 0.3 Å more in the larger cell). It leaves out the energy to form the defect, and any trapping at others.", "method": "Plane-wave PAW DFT in our DFT code, on the host's r²SCAN lattice, with the supercell fixed and all atoms free. Forms were relaxed from many starts and joined by climbing-image elastic bands, in r²SCAN at 420 eV, in 81 sites with one mean-value k-point. The search then went on from its low forms and hops in 324 sites with the Γ point. In all it took 118 relaxations and 96 bands in r²SCAN. r²SCAN's barrier is from single points on the deciding structures, at 520 eV with one mean-value k-point. HSE06's adds to each of those the change from r²SCAN to HSE06 in the 81-site cell, where both relaxed the forms and the bands. HSE06 had no search of its own. The barrier has no spin polarisation. Single points at 420 eV, with the searches' k-points, then tested the lowest form and the highest saddle against r²SCAN's triplet and, if that lay under 2.5 eV above, against a start with opposite spins. Warnings about magnetism can come from those. A charged cell has a uniform background, and no correction, which would nearly cancel in a barrier. There is no zero-point, thermal, spin–orbit or added dispersion term.", "known_errors": "Against measured barriers of interstitials, r²SCAN missed 13 in covalent semiconductors, mostly silicon, by 0.11 eV on average (at worst 0.75 too low); 5 of H, Li and He in TiO₂, SnO₂ and In₂O₃ by 0.42 eV on average (at worst 1.15 too low); and 10 loosely measured ones, most in nitrides, by 0.43 eV on average (at worst 1.15 too low). HSE06 did about as well. None was of a halogen or in HfO₂, ZrO₂ or Al₂O₃, and a measured barrier can include trapping or be along a harder direction. The search can miss a lower form or path. A second one, with other random starts and twice the effort, moved 3 of 97 barriers by over 0.1 eV. VASP, on the same structures, came within 0.02 eV of 18 r²SCAN barriers of closed-shell defects in hosts with a gap, on average, and 0.11 at worst.", "doubts": ["Some of these results are doubtful; see the notes after them."], "migration_barrier_eV": {"r2SCAN": 0.04, "HSE06": null}, "r2SCAN_barrier_is_for_travel": "within the (1 1 1) plane", "why_null": {"HSE06": "In the smaller cell the highest point of its hop was an end that had to be held in place, so HSE06's change wasn't taken at a saddle."}, "directions": {"about": "These are r²SCAN's as relaxed, and those by extent count from form A. Directions and planes are in the conventional cell, and stand for their equivalents, which together may span more dimensions than one path does. All but the lowest had a lighter search, and so are upper bounds.", "r2SCAN_barriers_by_extent_of_travel_eV": {"within the (1 1 1) plane": 0.04, "in all three dimensions": 0.1}}, "path": {"about": "Structures and energies here are r²SCAN's as relaxed, before the final single points, and energies count from form A. A letter stands for all of a form's copies by symmetry, and a hop may be taken either way. Up to five of the lowest forms are listed, with those on the path. Other atoms than those named may lie well off their sites.", "forms": {"A": {"r2SCAN_energy_eV": 0.0, "is": "S between the sites, with a displaced F atom 3.1 Å from it. Nearest to the guest are 2 Ca at 2.45 Å and 2 Ca at 3.06 Å."}, "B": {"r2SCAN_energy_eV": 0.04, "is": "S 0.3 Å from a site of F, with a displaced F atom 3.0 Å from it. Nearest to the guest are 4 Ca at 2.46 to 2.57 Å and 4 F at 2.95 to 2.96 Å."}, "C": {"r2SCAN_energy_eV": 0.12, "is": "S between the sites, with a displaced F atom 3.1 Å from it. Nearest to the guest are 2 Ca at 2.45 to 2.46 Å."}, "D": {"r2SCAN_energy_eV": 0.16, "is": "S between the sites, with a displaced F atom 3.1 Å from it. Nearest to the guest are 3 Ca at 2.51 to 2.67 Å, 6 F at 3.01 to 3.13 Å and 2 Ca at 3.06 to 3.07 Å."}, "E": {"r2SCAN_energy_eV": 1.17, "is": "S between the sites. Nearest to the guest are 6 Ca at 2.63 Å and 8 F at 2.69 Å."}}, "hops": [{"hop": 1, "between": ["A", "A"], "largest_moves": "F by 2.1 Å, F by 2.1 Å and S by 1.9 Å", "r2SCAN_energies_along_it_eV": [0.0, 0.01, 0.02, 0.04, 0.04, 0.03, 0.02, 0.01, 0.01, 0.0], "is_the_highest": true}], "a_sequence_of_hops_that_repeats": [1], "at_the_highest_saddle": "Nearest to the guest are 4 Ca at 2.46 to 2.57 Å and 4 F at 2.95 to 2.96 Å."}, "r2SCAN_as_relaxed_by_sites_in_the_supercell_eV": {"81": 0.9, "324": 0.04}, "structures": {"about": "The cells are the host's r²SCAN ones. The atoms are those within 4.5 Å of the guest, in Å from it, as r²SCAN relaxed them. The saddle needn't lie beside the lowest form.", "space_group": "Fm-3m (225)", "conventional_cell_ang": [[5.439, 0.0, 0.0], [0.0, 5.439, 0.0], [0.0, 0.0, 5.439]], "supercell_ang": [[0.0, 0.0, 16.316], [16.316, 0.0, 0.0], [0.0, 16.316, 0.0]], "lowest_form": ["S 0.00 0.00 0.00", "Ca 1.73 0.15 1.73", "Ca -1.73 -0.19 -1.72", "Ca 1.35 2.50 -1.13", "Ca -1.14 2.50 1.35", "F 1.26 2.52 1.26", "F -1.25 -2.54 -1.24", "Ca 1.14 -2.54 -1.35", "Ca -1.35 -2.54 1.14", "F -0.10 1.41 -2.77", "F -2.77 1.41 -0.10", "F 2.76 -1.45 0.11", "F 0.10 -1.45 2.77", "F 3.00 1.26 0.06", "F 0.05 1.26 3.01", "F -0.05 -1.30 -3.00", "F -3.01 -1.30 -0.05", "F 2.69 1.33 -2.67", "F -2.68 1.33 2.70", "F 2.67 -1.37 -2.69", "F -0.12 4.03 -0.11", "F -2.70 -1.37 2.68", "F 0.12 -4.07 0.12", "Ca 1.33 0.05 -4.08", "Ca 4.08 -0.08 -1.33", "Ca -1.33 -0.08 4.08", "Ca -4.08 0.05 1.33", "F -2.89 1.37 -2.88", "F 2.88 -1.41 2.89", "F 3.00 1.46 3.00", "F -3.00 -1.50 -2.99"], "highest_saddle": ["S 0.00 0.00 0.00", "Ca -1.27 -1.49 -1.49", "Ca 1.68 -0.95 1.68", "Ca 1.68 1.68 -0.95", "Ca -1.15 1.62 1.62", "F 1.75 1.68 1.68", "F -2.88 0.47 0.47", "F -0.09 -0.14 -2.95", "F -0.10 -2.95 -0.15", "F 0.18 0.19 3.11", "F 0.18 3.12 0.19", "F 3.15 0.19 0.18", "F -2.69 -2.50 0.10", "F -2.69 0.10 -2.50", "F 0.24 -2.53 2.83", "F 0.23 2.83 -2.53", "F 2.83 -2.54 0.22", "F 2.83 0.22 -2.54", "F 0.24 -2.74 -2.74", "F -2.54 0.18 3.03", "F -2.54 3.03 0.18", "F 0.10 3.04 3.04", "Ca -1.18 -3.87 1.51", "Ca -1.18 1.51 -3.87", "Ca -3.89 -1.14 1.55", "Ca -3.89 1.55 -1.14", "F 3.09 0.16 3.10", "F 3.09 3.10 0.16", "Ca 1.54 -3.93 -1.20", "Ca 1.54 -1.20 -3.93"]}, "notes_on_the_results": {"doubts": ["r²SCAN's barrier changed by -0.87 eV from the smaller supercell to the larger, so it may not be converged in the cell's size.", "In r²SCAN a form with the displaced host atom further from the guest, or the host further rearranged, lies up to 0.8 eV below the lowest compact form. It isn't the zero here, so the barrier may be too low by that much, or the defect may break up before it travels.", "The lowest form's or the saddle's largest moves, in the smaller cell and then in HSE06, add up to over 0.8 Å, so HSE06's value is less sure."]}, "warnings_in_any_run_including_those_set_aside": {"cutoff_below_recommended": "The cutoff of 420 eV is below the recommended 500 eV.", "barrier_in_doubt": "The path is highest at an end point, so it has no barrier, to the accuracy of force_tolerance.", "neb_end_point": "The last end point has a residual force of 0.223 eV/Å, so the barrier from this end point is underestimated."}, "run_times": ["a first look at one charge, with several r²SCAN relaxations side by side, in our DFT code (82 atoms): 278 s on 16 vCPUs (AMD EPYC).", "a stretch of the search, which is many r²SCAN relaxations and elastic bands, in our DFT code, 5 runs (82 to 325 atoms): 117 to 6,294 s each on 16 vCPUs (AMD EPYC).", "r²SCAN single point, in our DFT code, 2 runs (82 atoms): 25 to 31 s each on 16 vCPUs (AMD EPYC).", "r²SCAN single point, at the higher cutoff and on the finer mesh, in our DFT code, 6 runs (325 atoms): 155 to 234 s each on 16 vCPUs (AMD EPYC, Intel Xeon).", "relaxations in r²SCAN and then in HSE06, in our DFT code, 3 runs (82 atoms): 55 to 82 s each on 16 vCPUs (AMD EPYC).", "elastic bands in r²SCAN and then in HSE06, with their ends' relaxations, in our DFT code, 3 runs (82 atoms): 284 to 787 s each on 16 vCPUs (AMD EPYC).", "HSE06 single point, in our DFT code (82 atoms): 57 s on 16 vCPUs (AMD EPYC).", "r²SCAN single points that test a closed shell against spin-polarised states, in our DFT code, 3 runs (82 to 325 atoms): 84 to 810 s each on 16 vCPUs (AMD EPYC)."]}